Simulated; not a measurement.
{"film": "amorphous In–Ga–Zn oxide (In:Ga:Zn = 2:2:1)", "defect": "one Cl in place of an O", "series": "Cl atoms in place of O in amorphous In–Ga–Zn oxide (In:Ga:Zn = 2:2:1), from site to site", "method": "Plane-wave PAW DFT in our DFT code, at the one k-point (¼, ¼, ¼) and at the film's own fixed lattice. r²SCAN found the structures, with the middle of a smooth cutoff at 330 eV in the searches and then at 540 eV. HSE06, DD-PBE0 and HISS are single points at those structures, at 510 eV. DD-PBE0 has 1/ε∞ = 0.278 of exact exchange, by the film's calculated ε∞, and HISS is a double range-separated hybrid. An even number of electrons was relaxed without spin, and then tested for a lower magnetic state in r²SCAN, but not in the hybrids. \"HSE06, relaxed\" is no single point, but has each structure converged again in HSE06. At each charge DFT relaxed starting structures about the site. Where a first round of those gave a form of the wanted sort, with an even number of electrons, a learned potential proposed more. The lowest form of that sort was taken, which needn't be the lowest in the cell. Where hops were searched, it then settled, step by step, into any lower minimum that it reaches with its charge kept, either over less than 0.2 eV or, if that minimum is no hop away, by a way no higher than its lowest hop. The film wasn't annealed about it. At +1 it's the ion Cl⁻ at the chosen O's site, or within 2.5 Å of it. At −1, r²SCAN searched for a form that traps two further electrons on metals, of which one lies within 4.2 Å of that site or of the ion. Where there is none, or the level (+1/−1) lies over the conduction edge, it's a shallow donor as far as this search shows, and any such trap is at most metastable. Its starts had the ion at or beside its site, so that form and level are for an ion that has had no time to diffuse away. Parting into a neutral vacancy and a distant ion is often lower, and is estimated apart, where both were calculated. That adds the vacancy's formation energy to that of the added ion that is its cell's lowest in r²SCAN, with no interaction or barrier. Charge 0 wasn't searched, since all three traps of one electron that we tested gave it to the band in a larger cell. A formation energy has the Fermi level at the same method's conduction edge, counts Cl from ½Cl₂ and O from ½O₂ at rest, and has Kumagai and Oba's correction for a charge's images. A level (q/q′) is the Fermi level at which those charges' lowest forms tie. Unless they say otherwise, levels are counted from the same method's conduction edge in the perfect cell, with its atoms at rest, so a positive one is in the band. The valence edge is that cell's highest filled level, and a level under it means that the holes would rather be in the band. Two charges' forms may lie at different places, and what is calculated from both then includes the energy of that move. The edges are from a 2×2×2 mesh through Γ. Electrons that spread over more than a quarter of the atoms are the band's, and give no value. Atoms' charges and spins, lengths and harmonic wavenumbers are r²SCAN's, the last with all but the defect's own atoms held. A free energy adds the ideal gases, those atoms' modes and an O₂'s spin states, less the chosen O's three modes for each O of the film that those atoms include or replace, and no other change in the film's vibrations or edges. To see whether the glass itself had relaxed, each of r²SCAN's forms was undone and relaxed, which can miss a gain. A form one hop away wasn't, and may include one. It's the end of a hop that was recorded, and others may end lower. In, Ga and Zn count as bonded to O, F or N within 2.65, 2.35 and 2.5 Å, and to Cl within 0.35 more. Two anions are bonded within 2.1 Å, or 2.3 with Cl. A metal's count of O leaves out an added O₂. Its bond to O is broken or made if it passes that length by 0.15 Å on both sides. Coordinates are in Å from the middle of the defect's anions, or from the O that has most of a lone hole, as are a form's distances to the chosen site and to other forms. The film's change leaves out any atom that is added or taken out, with its bonds.", "film's_making": "The film is modelled by 8 cubic, periodic and stoichiometric cells of 168 atoms, with no surface and no hydrogen of their own. A learned potential cooled each from a melt, at 10 K/ps from 1,900 to 700 K, at no pressure. r²SCAN relaxed the cells to zero pressure, though a cube keeps a shear stress of about 1 GPa, and aged them: it put a vacancy (neutral, and +2) or a proton at each O, or a hydride beside each metal atom, relaxed, undid that and relaxed again, and kept any form that was over 0.04 eV lower with no O–O or metal–metal bond. A wider search can still find lower ones. A sputtered or ALD film isn't made so, and its structure may differ.", "known_errors": "At 30 sites of ten such defects in three compositions, r²SCAN's search was repeated with up to twice the starts and other random shakes. Of their 55 forms, 51 kept their energy within 0.05 eV. The other four differed by 0.3 to 0.5 eV (20 to 35% of r²SCAN's mean gap), two each way, so a search can miss a lower form. The two that fell were among the five traps beside F or Cl, so the level (+1/−1) may well be too high, there by 0.15 eV. In cells four times as large, relaxed again in r²SCAN at the lower cutoff and with no new search, 55 formation energies moved by 0.13 eV, and 39 levels by 0.12 (root mean squares; both about 9% of that gap). Those of charged added O, of two holes and of two trapped electrons moved by up to 0.5. At the same structures, 16 r²SCAN levels differed in VASP by 0.04 eV, and 47 formation energies by 0.08 (root mean squares; 3 and 6% of that gap). At 15 sites this defect's formation energy at +1 was higher there, by 0.13 eV (9%) on average, for a reason that we haven't traced. From each method's conduction edge, 27 two-electron levels of added O, and of N, F or Cl in an O's place, lay on average 0.60 eV higher in r²SCAN than in the RPA with G₀W₀'s edge, and 0.42 higher in HSE06 (20 and 14% of G₀W₀'s gap). DD-PBE0's and HISS's differed from the RPA's by 2 and 4% of it (root mean squares).", "lab_check": "No energy or level of this defect in an amorphous film was compared with a measurement, so those and their trends with composition are unchecked. In crystals, the enthalpies of making ZnCl₂, GaCl₃ and InCl₃ from their metals' oxides and Cl₂, with O₂ given off, were compared with measured ones, at 298 K and with r²SCAN's harmonic modes. HSE06's were 0.06 eV off for each Cl (a root mean square; 25% of these small enthalpies), within our bar of 0.2 eV, r²SCAN's 28%, DD-PBE0's 24% and HISS's 9%. HSE06's changes between metals were off by 12% of the measured changes, within our bar of 50%. None has dispersion, which would lower these open crystals, so errors may cancel there. HSE06's gap of amorphous InGaZnO₄ is 21% under measured ones, and DD-PBE0's and HISS's are 8 to 9% over.", "cell": {"atoms": "In28 Ga28 Zn14 O98", "side_Å": 12.9, "film's_density_g/cm³": 5.88}, "site": "cell 2, site 108 (In3), an O that was chosen at random, apart from its cell's others", "that_O_in_the_perfect_film": {"its_metals_(and_how_many_O_each_has)": "In at 2.04 Å (5 O), In at 2.06 Å (5 O), In at 2.07 Å (6 O)", "Bader_charge_e": -1.3, "electron's_potential_energy_over_the_mean_at_O_eV": 0.27, "atoms_within_3.5_Å_of_it_xyz": "O 0.00 0.00 0.00; In -1.82 0.52 0.76; In 0.82 -1.87 -0.23; In 0.67 1.80 -0.79; Ga 1.52 0.36 2.12; O 1.48 -1.48 1.77; O 0.88 -1.22 -2.37; O 1.88 1.87 1.05; O -0.61 1.46 -2.40; O -0.89 2.60 0.90; O -0.18 0.57 2.93; Ga -0.68 -0.37 -2.95; O -2.39 -1.41 1.41; O 2.59 1.14 -1.52; O -0.84 -3.04 -0.63; O -2.99 0.84 -0.90"}, "cell's_gap_eV": {"r²SCAN": 1.3, "HSE06": 2.39, "DD-PBE0": 3.36, "HISS": 3.34, "HSE06, relaxed": 2.47}, "calculated_static_permittivity_in_the_correction": 12.5, "charges": [{"charge": "+1", "starting_structures": "23", "it_is": "a chloride ion", "its_anions": [{"atom": "Cl", "its_metals_(and_how_many_O_each_has)": "In at 2.45 Å (4 O), In at 2.51 Å (5 O), In at 2.55 Å (4 O)", "Bader_charge_e": -0.64}], "from_the_chosen_site_Å": 0.42, "film's_change": {"furthest_move": "In by 0.91 Å", "move_over_0.5_Å": "1 In", "bonds_broken": "1 In–O", "bonds_made": "1 In–O"}, "atoms_within_3.5_Å_xyz": "Cl 0.00 0.00 0.00; In -2.04 0.99 0.92; In 0.70 2.33 -0.61; In 0.94 -2.35 0.30; O 1.11 -0.75 -2.38; Ga -0.55 -0.01 -2.81; O -0.91 -2.65 -0.59; O 1.59 -1.28 2.02; O -0.53 1.84 -2.21; Ga 1.75 0.64 2.32; O -2.43 -1.00 1.54; O 1.88 2.18 1.19; O -0.89 2.83 0.99; O 0.00 0.89 3.09; O -3.03 1.21 -0.82; O 2.63 1.72 -1.40; Ga -2.30 -2.54 0.59", "its_own_atoms'_wavenumbers_cm⁻¹": [332, 265, 161], "formation_energy_eV": {"r²SCAN": 2.36, "HSE06": 2.67, "DD-PBE0": 3.08, "HISS": 3.26, "HSE06, relaxed": 2.7}, "of_which_the_images'_correction_in_r²SCAN_eV": 0.11, "to_add_for_a_free_energy_eV": {"against": "1 bar of Cl₂ and 0.2 bar of O₂", "100 °C": -0.02}}, {"charge": "−1", "starting_structures": "49, of which 35 shared their charge with a band, or had no bond to hold it", "it_is": "a chloride ion, with two electrons trapped near it", "its_anions": [{"atom": "Cl", "its_metals_(and_how_many_O_each_has)": "In at 2.48 Å (2 O), In at 2.49 Å (5 O), In at 2.70 Å (5 O)", "Bader_charge_e": -0.65}], "trapped_electrons": {"of_the_highest_filled_level": "In with 2 O has 22% (and gains 0.84 e), Ga with 4 O has 13% (and gains 0.37 e)", "closest_of_those_metals": "In–Ga at 2.52 Å, against 3.52 in the perfect film"}, "from_the_chosen_site_Å": 0.32, "film's_change": {"furthest_move": "O by 2.67 Å", "move_over_0.5_Å": "10 O, 5 In and 1 Ga", "bonds_broken": "7 In–O and 1 Ga–O", "bonds_made": "6 In–O and 3 Zn–O"}, "atoms_within_3.5_Å_xyz": "Cl 0.00 0.00 0.00; In -2.46 -0.26 0.22; In 0.60 2.28 -0.79; In 0.74 -2.50 -0.68; O 2.11 -1.06 1.60; O 0.94 -1.00 -2.54; O -0.31 -2.75 1.13; Ga 2.01 0.75 2.10; O -0.60 1.74 -2.44; O 0.30 0.87 2.92; O 1.93 2.23 0.93; Ga -0.63 -0.09 -3.03; O -0.68 3.10 0.78; O 2.48 1.60 -1.65; O -1.18 -2.89 -1.43; O -2.55 0.43 2.26; Ga -2.10 -2.75 0.26", "its_own_atoms'_wavenumbers_cm⁻¹": [296, 242, 180], "trapped_electrons'_Kohn–Sham_level_from_the_conduction_edge_eV": {"r²SCAN": -0.66, "HSE06": -1.34, "DD-PBE0": -2.22, "HISS": -1.96, "HSE06, relaxed": -1.39}, "formation_energy_eV": {"r²SCAN": 4.31, "HSE06": 4.1, "DD-PBE0": 3.65, "HISS": 3.78, "HSE06, relaxed": 4.05}, "of_which_the_images'_correction_in_r²SCAN_eV": 0.06, "to_add_for_a_free_energy_eV": {"against": "1 bar of Cl₂ and 0.2 bar of O₂"}}], "between_the_charges'_forms_in_r²SCAN_Å": {"+1 and −1": 0.3}, "levels_from_the_conduction_edge_eV": {"(+1/−1)": {"r²SCAN": 0.98, "HSE06": 0.71, "DD-PBE0": 0.29, "HISS": 0.26, "HSE06, relaxed": 0.67}}, "stablest_of_these_charges_at_the_conduction_edge,_before_any_hop": {"r²SCAN": "+1", "HSE06": "+1", "DD-PBE0": "+1", "HISS": "+1", "HSE06, relaxed": "+1"}, "those_methods_agree_on_it": true, "notes": ["In r²SCAN, HSE06, DD-PBE0, HISS and relaxed HSE06 it's a shallow donor here, unless the ion can leave its site behind, and this form at −1 is at most metastable."], "note_on_the_runs": "A run of rough relaxations has up to four, with the time of all and the steps of the longest.", "run_times": ["rough r²SCAN relaxations of a search, in our DFT code, 30 runs (168 atoms): 118 to 3,009 s each on 4 vCPUs (AMD EPYC, Intel Xeon).", "relaxations with a learned potential, and not DFT (168 atoms): 7 s on one shared H100.", "r²SCAN relaxation and single point, in our DFT code, 4 runs (168 atoms): 152 to 636 s each on 8 vCPUs (AMD EPYC, Intel Xeon).", "single points in HSE06, DD-PBE0, HISS, with the search for lower states, in our DFT code, 2 runs (168 atoms): 52 to 63 s each on one H100.", "HSE06 relaxation and single point, in our DFT code, 2 runs (168 atoms): 24 to 26 s each on one H100.", "r²SCAN force constants by finite differences, in our DFT code, 3 runs (168 atoms): 298 to 568 s each on 8 vCPUs (AMD EPYC, Intel Xeon).", "the molecule Cl₂ in each method, with its modes, in our DFT code (2 atoms): 482 s on 8 vCPUs (Intel Xeon).", "the molecule O₂ in each method, in our DFT code (2 atoms): 53 s on one H100.", "rough r²SCAN relaxations of a search, in our DFT code (168 atoms): 40 s on 8 vCPUs (AMD EPYC).", "single points in HSE06, DD-PBE0, HISS, with the search for lower states, in our DFT code (168 atoms): 48 s on one H200.", "HSE06 relaxation and single point, in our DFT code (168 atoms): 29 s on one H200.", "single points in r²SCAN, HSE06, DD-PBE0, HISS, with the search for lower states, in our DFT code (168 atoms): 144 s on one H200.", "single points in HSE06, with the search for lower states, in our DFT code (168 atoms): 38 s on one H200."]}